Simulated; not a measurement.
{"material": "amorphous SiO₂/largely crystalline HfO₂ with an oxide layer of 50% Ac and 50% Ge", "family": "dipole layers between amorphous silica and largely crystalline hafnia", "design": {"dopant": "Ge", "codopant": "Ac", "share": 50}, "added_cations_1e14_per_cm2": {"Ac": 3.63, "Ge": 3.63}, "method": "Learned potentials made this structure. NEP89 quenched the two films, and PET-MAD relaxed them, and then, with every mass set to 25 u, melted the middle of the stack at 5000 K, held it at 3200 K for 4.5 ps, cooled it to 1400 K in 9 ps and then to 100 K, and relaxed it. r²SCAN at 500 eV (PAW, Γ point, dipole correction) then relaxed it for up to 12 steps, towards 0.12 eV/Å. Atoms tagged 0 stayed where the potentials put them, and those tagged 2 moved as one body. The undoped stacks' and crystalline oxides' values were calculated beforehand in the DFT code, with the same PAW files. A threshold shift is the vacuum step of a blank, which is the same stack with a layer of HfO₂, less this stack's.", "check_against_measurements": "This method missed its check: for six elements, differences between mean shifts were 0.32 V off, where 0.25 was allowed and predicting no change gives 0.44. That supports a large change's direction, and not its size. The other quantities are unchecked. No measured shift was compared for Ac. No measured shift was compared for Ge.", "limits": "There is no silicon channel, gate metal or fixed charge, and the layer was put at the interface by hand. The potentials have no explicit long-range electrostatics. PET-MAD's energies favour large dipoles more than r²SCAN's do, so it probably exaggerates differences between layers. The slab's free faces can set its gap. The melt's height is fixed by an assumed volume for each oxide, which the added thickness mostly repeats.", "note": "This is one small glass. Its step scatters from glass to glass by 0.6 to 1.2 V, depending on the layer, so only the mean of many is a prediction. A state's shares are as the DFT code divides it among the atoms, and another division would give other shares.", "zero_of_the_shifts": "The blank only adds HfO₂ to HfO₂, which should shift nothing, yet its vacuum step lies 0.26 ± 0.05 V from that of the stack with no layer, for an unknown cause. So the zero of these shifts is unsure by about that much, and those from the blank were mostly more negative than the measured ones.", "threshold_shift_of_all_cells_V": {"mean": -0.442, "standard_error": 0.082, "cells": 124, "mean_from_the_stack_with_no_layer": -0.177}, "r2SCAN": {"vacuum_step_hafnia_less_silica_eV": -0.981, "slab_gap_eV": 3.586, "highest_filled_state_shares": {"O": 0.95, "Si": 0.0, "Hf": 0.05, "Ac": 0.0, "Ge": 0.0}, "lowest_empty_state_shares": {"O": 0.61, "Si": 0.06, "Hf": 0.07, "Ac": 0.04, "Ge": 0.22}, "threshold_shift_V": -0.122, "largest_force_left_eV_per_angstrom": 0.068, "dopants": {"Ac": {"effective_coordination_number": 5.25, "oxygen_bond_angstrom": 2.518, "share_of_its_oxygens_on_Si": 0.21, "share_of_its_oxygens_on_Hf": 0.84}, "Ge": {"effective_coordination_number": 4.21, "oxygen_bond_angstrom": 1.776, "share_of_its_oxygens_on_Si": 0.38, "share_of_its_oxygens_on_Hf": 0.62}}, "Si_O_Si_bridges": 42, "oxygens_on_one_Si": 12, "O_O_bonds": 0}, "structure_from_the_learned_potentials": {"cell_angstrom": [10.5, 10.5, 29.0], "elements": "O Si O Si O O Si Si O Si O Si O O O O Si O O O O Si Si O O O Si O O O O O Si O O O O Si O O O O Si O O Si Si Si O O O Si O O Si O O O O O O Si Si O O O O O Si Si Si Si O O O O O Hf O Hf O Hf O O O O Hf O O O Hf O O O Hf Hf O O O O O Hf O O O Hf O O O O O Hf Hf Hf Hf Hf Hf O O Hf O O O O Hf Hf O Hf O O Hf O Hf O O O O Hf Hf Hf O O O O O Ac O Ac O O Ge O O Ge O O O Ac O Ge O Ge Ac O O O", "tags": "1100011110000011101010000110011010101000100101000000110010011111111111001212111211112212122112111112212212221221121221222122121222221111221212111111111111111111111111", "positions_angstrom": [[3.23, 1.898, 11.584], [6.928, 4.068, 10.546], [5.775, 4.204, 5.311], [0.482, 7.724, 5.955], [7.397, 4.171, 7.321], [2.733, 3.735, 9.775], [5.566, 9.36, 10.664], [0.325, 5.052, 15.868], [5.899, 5.274, 10.222], [7.151, 4.893, 5.875], [1.87, 5.605, 8.19], [2.647, 4.184, 8.2], [4.549, 8.046, 6.213], [10.038, 4.964, 7.186], [6.862, 2.807, 9.46], [8.265, 4.9, 10.223], [6.244, 6.719, 9.598], [0.224, 9.252, 5.41], [7.663, 7.54, 9.349], [6.677, 8.81, 7.326], [5.621, 9.875, 12.136], [1.114, 0.074, 5.863], [10.056, 5.0, 5.555], [2.691, 8.866, 8.116], [0.391, 0.531, 7.231], [2.84, 5.227, 14.306], [2.951, 3.496, 11.337], [0.072, 7.45, 7.53], [1.223, 1.496, 5.082], [10.498, 5.876, 9.805], [1.909, 0.173, 9.988], [8.544, 4.627, 5.051], [2.804, 9.383, 9.588], [0.797, 4.043, 5.075], [0.628, 1.239, 11.946], [3.434, 2.932, 5.366], [6.828, 9.973, 9.792], [5.918, 7.465, 6.844], [4.088, 4.281, 7.465], [10.306, 6.548, 5.073], [1.707, 5.328, 16.697], [8.363, 1.619, 7.416], [0.286, 5.98, 8.211], [10.162, 3.378, 10.922], [2.669, 10.062, 5.916], [2.048, 3.766, 13.994], [9.507, 0.617, 8.039], [7.537, 9.067, 8.671], [5.611, 6.534, 8.136], [2.092, 7.518, 5.903], [8.942, 9.605, 8.143], [4.738, 3.371, 6.269], [6.828, 3.697, 12.114], [9.825, 1.188, 9.531], [7.131, 2.637, 7.806], [1.788, 3.089, 7.328], [1.761, 3.863, 12.398], [5.706, 2.26, 7.039], [6.842, 6.506, 5.907], [3.019, 2.601, 14.467], [2.33, 8.168, 10.573], [9.826, 1.767, 11.048], [2.307, 8.353, 12.175], [3.478, 7.41, 12.775], [4.131, 4.483, 11.913], [9.476, 4.656, 16.671], [5.458, 7.734, 10.593], [4.292, 9.912, 9.848], [2.081, 0.706, 11.512], [9.721, 4.916, 10.842], [1.808, 2.898, 5.691], [3.081, 8.616, 6.55], [1.051, 9.084, 17.184], [2.001, 9.018, 23.945], [2.384, 2.574, 19.847], [5.502, 9.016, 23.941], [5.682, 7.672, 18.919], [2.986, 9.111, 17.281], [8.964, 10.434, 20.327], [3.752, 2.618, 23.508], [2.761, 8.17, 19.086], [4.09, 1.455, 19.709], [3.999, 7.684, 16.292], [7.04, 5.024, 18.4], [3.754, 4.088, 22.117], [7.254, 4.087, 22.126], [3.636, 1.682, 16.247], [2.01, 6.575, 23.89], [10.383, 0.832, 18.243], [0.251, 4.091, 22.129], [7.251, 2.614, 23.512], [9.683, 5.605, 12.356], [8.872, 2.533, 19.932], [9.001, 6.574, 23.897], [3.774, 6.619, 19.803], [0.438, 1.772, 19.866], [3.846, 5.485, 18.079], [10.339, 6.342, 14.96], [4.206, 2.937, 17.935], [2.005, 3.767, 23.937], [7.256, 1.362, 21.926], [6.958, 8.569, 17.752], [3.76, 6.616, 21.931], [0.244, 1.365, 21.931], [5.85, 2.648, 19.621], [5.504, 5.205, 22.414], [0.249, 9.336, 22.132], [7.254, 6.614, 21.935], [8.086, 2.403, 14.833], [3.75, 9.336, 22.125], [9.0, 3.765, 23.945], [7.324, 1.126, 16.124], [2.305, 4.041, 18.442], [3.753, 7.867, 23.518], [3.954, 5.783, 16.097], [0.251, 7.87, 23.525], [9.002, 5.206, 22.421], [7.431, 2.673, 17.602], [5.503, 1.322, 23.877], [7.252, 7.866, 23.522], [3.75, 1.361, 21.926], [1.727, 0.109, 20.276], [7.254, 9.334, 22.127], [5.503, 6.572, 23.891], [7.16, 6.427, 19.888], [0.25, 2.618, 23.515], [8.886, 9.962, 15.911], [5.503, 10.45, 22.408], [0.254, 6.617, 21.94], [9.0, 9.018, 23.949], [2.0, 10.454, 22.414], [5.499, 3.764, 23.938], [8.929, 4.049, 18.655], [0.625, 3.839, 14.777], [7.06, 0.041, 17.959], [8.888, 5.382, 20.175], [2.0, 1.326, 23.882], [9.0, 10.454, 22.415], [7.384, 1.125, 19.789], [2.005, 5.207, 22.415], [5.327, 5.864, 14.212], [8.998, 1.323, 23.888], [2.255, 5.366, 20.121], [5.578, 0.175, 20.319], [0.88, 7.938, 12.817], [7.45, 4.686, 14.763], [2.513, 9.948, 12.477], [0.237, 8.818, 19.451], [5.538, 1.695, 15.607], [5.593, 4.496, 16.364], [5.894, 3.657, 18.024], [0.362, 3.681, 18.838], [8.632, 7.97, 13.519], [4.066, 5.81, 13.042], [7.275, 7.663, 15.974], [5.442, 5.505, 20.371], [1.945, 2.519, 16.982], [0.458, 0.756, 16.036], [6.77, 10.14, 14.637], [7.94, 8.87, 14.87], [2.747, 10.5, 15.715], [10.074, 6.979, 13.357], [6.435, 1.385, 12.808], [8.348, 7.831, 18.849], [8.526, 1.373, 11.856], [3.862, 0.335, 18.017]]}, "structure_after_r2SCAN": {"cell_angstrom": [10.5, 10.5, 29.0], "elements": "O Si O Si O O Si Si O Si O Si O O O O Si O O O O Si Si O O O Si O O O O O Si O O O O Si O O O O Si O O Si Si Si O O O Si O O Si O O O O O O Si Si O O O O O Si Si Si Si O O O O O Hf O Hf O Hf O O O O Hf O O O Hf O O O Hf Hf O O O O O Hf O O O Hf O O O O O Hf Hf Hf Hf Hf Hf O O Hf O O O O Hf Hf O Hf O O Hf O Hf O O O O Hf Hf Hf O O O O O Ac O Ac O O Ge O O Ge O O O Ac O Ge O Ge Ac O O O", "tags": "1100011110000011101010000110011010101000100101000000110010011111111111001212111211112212122112111112212212221221121221222122121222221111221212111111111111111111111111", "positions_angstrom": [[3.27, 1.906, 11.557], [6.941, 4.044, 10.545], [5.775, 4.204, 5.311], [0.482, 7.724, 5.955], [7.397, 4.171, 7.321], [2.73, 3.716, 9.754], [5.573, 9.343, 10.658], [0.341, 5.044, 15.834], [5.925, 5.256, 10.206], [7.151, 4.893, 5.875], [1.87, 5.605, 8.19], [2.647, 4.184, 8.2], [4.549, 8.046, 6.213], [10.038, 4.964, 7.186], [6.867, 2.795, 9.445], [8.277, 4.876, 10.205], [6.264, 6.704, 9.595], [0.224, 9.252, 5.41], [7.676, 7.528, 9.322], [6.677, 8.81, 7.326], [5.552, 9.854, 12.127], [1.114, 0.074, 5.863], [10.056, 5.0, 5.555], [2.691, 8.866, 8.116], [0.391, 0.531, 7.231], [2.844, 5.247, 14.254], [2.966, 3.503, 11.318], [0.072, 7.45, 7.53], [1.223, 1.496, 5.082], [10.496, 5.875, 9.798], [1.959, 0.181, 9.969], [8.544, 4.627, 5.051], [2.833, 9.379, 9.584], [0.797, 4.043, 5.075], [0.673, 1.246, 11.912], [3.434, 2.932, 5.366], [6.852, 9.958, 9.811], [5.918, 7.465, 6.844], [4.088, 4.281, 7.465], [10.306, 6.548, 5.073], [1.718, 5.309, 16.661], [8.363, 1.619, 7.416], [0.286, 5.98, 8.211], [10.173, 3.365, 10.901], [2.669, 10.062, 5.916], [2.063, 3.784, 13.958], [9.507, 0.617, 8.039], [7.537, 9.067, 8.671], [5.611, 6.534, 8.136], [2.092, 7.518, 5.903], [8.942, 9.605, 8.143], [4.738, 3.371, 6.269], [6.847, 3.666, 12.104], [9.853, 1.183, 9.516], [7.131, 2.637, 7.806], [1.788, 3.089, 7.328], [1.767, 3.868, 12.362], [5.706, 2.26, 7.039], [6.842, 6.506, 5.907], [3.043, 2.624, 14.418], [2.366, 8.167, 10.57], [9.854, 1.754, 11.038], [2.366, 8.352, 12.174], [3.548, 7.423, 12.765], [4.132, 4.514, 11.859], [9.499, 4.639, 16.645], [5.487, 7.718, 10.59], [4.336, 9.882, 9.78], [2.126, 0.715, 11.492], [9.73, 4.901, 10.831], [1.808, 2.898, 5.691], [3.081, 8.616, 6.55], [1.123, 9.001, 17.041], [2.038, 8.952, 23.877], [2.423, 2.527, 19.784], [5.538, 8.95, 23.873], [5.732, 7.6, 18.835], [3.048, 9.07, 17.165], [8.985, 10.345, 20.27], [3.789, 2.552, 23.439], [2.828, 8.133, 18.978], [4.097, 1.363, 19.642], [4.108, 7.643, 16.23], [7.076, 4.947, 18.365], [3.791, 4.022, 22.048], [7.291, 4.021, 22.058], [3.67, 1.659, 16.176], [2.047, 6.509, 23.822], [10.478, 0.692, 18.207], [0.288, 4.025, 22.061], [7.288, 2.548, 23.444], [9.708, 5.595, 12.332], [8.91, 2.43, 19.846], [9.038, 6.508, 23.829], [3.817, 6.576, 19.721], [0.491, 1.703, 19.793], [3.869, 5.44, 18.018], [10.319, 6.326, 14.932], [4.235, 2.885, 17.891], [2.042, 3.701, 23.869], [7.293, 1.296, 21.858], [7.008, 8.47, 17.646], [3.797, 6.55, 21.863], [0.281, 1.299, 21.863], [5.882, 2.552, 19.563], [5.541, 5.139, 22.346], [0.286, 9.27, 22.064], [7.292, 6.548, 21.867], [8.262, 2.212, 14.868], [3.787, 9.27, 22.057], [9.037, 3.699, 23.877], [7.323, 1.021, 16.099], [2.336, 3.986, 18.381], [3.79, 7.801, 23.45], [4.006, 5.746, 16.046], [0.288, 7.804, 23.457], [9.039, 5.14, 22.353], [7.447, 2.61, 17.524], [5.54, 1.256, 23.809], [7.289, 7.8, 23.453], [3.788, 1.295, 21.858], [1.822, 0.073, 20.222], [7.291, 9.268, 22.059], [5.54, 6.506, 23.823], [7.202, 6.368, 19.817], [0.287, 2.552, 23.447], [8.853, 9.8, 15.97], [5.54, 10.384, 22.34], [0.291, 6.551, 21.872], [9.037, 8.952, 23.881], [2.037, 10.388, 22.346], [5.536, 3.698, 23.87], [8.96, 3.97, 18.62], [0.639, 3.848, 14.732], [7.061, -0.055, 17.932], [8.918, 5.3, 20.129], [2.037, 1.26, 23.814], [9.037, 10.388, 22.347], [7.406, 1.022, 19.732], [2.042, 5.141, 22.347], [5.36, 5.805, 14.191], [9.035, 1.257, 23.82], [2.3, 5.316, 20.06], [5.594, 0.098, 20.266], [0.956, 7.911, 12.833], [7.519, 4.565, 14.794], [2.541, 9.954, 12.453], [0.285, 8.769, 19.336], [5.587, 1.68, 15.484], [5.611, 4.44, 16.339], [5.928, 3.588, 17.981], [0.391, 3.609, 18.769], [8.714, 8.023, 13.44], [4.105, 5.81, 13.022], [7.32, 7.482, 15.889], [5.477, 5.458, 20.308], [1.97, 2.458, 16.91], [0.457, 0.664, 15.928], [6.752, 10.011, 14.644], [7.945, 8.759, 14.843], [2.81, 10.483, 15.623], [10.113, 6.972, 13.324], [6.461, 1.327, 12.831], [8.39, 7.737, 18.747], [8.572, 1.326, 11.843], [3.911, 0.289, 17.928]]}, "run_times": ["melt and quench of 2 cells with the learned potential PET-MAD, 64 runs (166 atoms): 2,563 to 6,130 s each on 4 vCPUs (AMD EPYC, Intel Xeon).", "r²SCAN relaxation, 128 runs (166 atoms): 280 to 3,673 s each on 16 vCPUs (AMD EPYC, Intel Xeon).", "HSE06 single point, 4 runs (166 atoms): 729 to 1,142 s each on 16 vCPUs (AMD EPYC)."]}